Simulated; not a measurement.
{"formula": "Ga2Ti7O6", "space_group": "C2/m", "property": "phonon spectrum", "method": {"name": "harmonic phonons by finite displacements in r²SCAN", "program": "The DFT code for the forces and phonopy 4.13 for the interpolation, with our own scripts for the force constants and sums", "known_error": "In our tests on crystals that r²SCAN makes metals without moments, the entropy at 298 K was typically 2% from the measured one and at worst 13% too low (13 crystals), the highest optical frequency at Γ, without any longitudinal shift, typically 4% and at worst 14% (14), and the zone's boundary wasn't tested."}, "notes": ["The force constants are from frozen waves at 14 distinct wavevectors, on a superlattice that is at least 11 Å across.", "The k-mesh stands for a supercell 37 Å across, and not the 48 or more that we aim at in a metal, to keep within our limits on one calculation's memory and time.", "The electrons are smeared by 0.15 eV, which weakens any anomaly that comes from the Fermi surface.", "The sums over the modes are given whether or not the crystal survives to each temperature, and leave out anharmonicity, thermal expansion and the electrons' part.", "The k-points can move a metal's low modes far: in our tests a denser mesh raised one by half in one metal, and made a large imaginary one real in another.", "An instability that the Fermi surface causes between the calculated wavevectors could be missed, as could a weak one to a uniform strain.", "The Debye temperature is that of a Debye spectrum with the same mean frequency, and can lie far from the usual one, which rests on the sound waves.", "The dispersion's lines are in the reciprocal axes of the conventional cell, and run from Γ up to the wave that doubles the primitive cell. A point with * is interpolated, which is least sure for the lowest branches, and can make a real mode imaginary.", "Wavevectors q are in the reciprocal axes of the conventional cell."], "caution": "Some of these results are doubtful; see the notes after them.", "values": {"has_imaginary_modes": false, "highest_frequency_cm-1": 690, "optical_frequencies_at_gamma_cm-1": [124, 134, 137, 139, 165, 167, 178, 179, 179, 186, 194, 209, 214, 227, 238, 242, 248, 267, 278, 299, 309, 311, 319, 334, 375, 394, 404, 405, 408, 409, 439, 440, 449, 460, 486, 500, 527, 532, 562, 579, 591, 690], "frequencies_at_zone_boundary_cm-1": {"q = (1, 0, 0)": [72, 79, 86, 91, 137, 145, 148, 152, 167, 167, 178, 181, 190, 202, 204, 206, 216, 226, 243, 247, 269, 277, 290, 301, 307, 329, 340, 374, 395, 399, 403, 404, 414, 437, 440, 444, 460, 487, 499, 523, 538, 562, 574, 596, 687], "q = (0, 0, 1/2)": [93, 95, 101, 104, 119, 146, 158, 159, 162, 165, 172, 182, 183, 191, 194, 208, 210, 233, 234, 260, 279, 280, 296, 309, 312, 316, 336, 379, 392, 395, 401, 404, 415, 439, 443, 444, 459, 478, 502, 525, 535, 568, 572, 600, 689], "q = (1, 0, 1/2)": [94, 101, 118, 120, 129, 134, 151, 162, 165, 167, 180, 188, 196, 199, 202, 211, 216, 225, 233, 234, 247, 276, 292, 304, 322, 332, 335, 381, 390, 397, 398, 408, 413, 440, 442, 446, 461, 483, 503, 518, 539, 569, 578, 595, 690], "q = (1/2, 1/2, 1/2)": [118, 120, 137, 161, 177, 181, 189, 211, 212, 217, 220, 229, 240, 247, 255, 262, 262, 267, 271, 276, 287, 296, 300, 308, 319, 321, 352, 396, 399, 405, 419, 429, 434, 439, 441, 452, 466, 467, 468, 503, 519, 572, 579, 635, 640], "q = (1/2, 1/2, 0)": [124, 129, 129, 167, 176, 185, 195, 200, 214, 214, 217, 229, 238, 250, 252, 258, 259, 262, 265, 277, 289, 291, 306, 314, 325, 331, 349, 388, 391, 403, 426, 435, 435, 443, 448, 452, 461, 462, 466, 500, 519, 576, 582, 634, 640]}, "dispersion_cm-1": {"(ζ, 0, 0)": {"ζ = 0": [0, 0, 0, 124, 134, 137, 139, 165, 167, 178, 179, 179, 186, 194, 209, 214, 227, 238, 242, 248, 267, 278, 299, 309, 311, 319, 334, 375, 393, 404, 405, 408, 409, 439, 440, 449, 460, 486, 500, 527, 532, 562, 579, 591, 690], "ζ = 1/2": [41, 44, 78, 110, 118, 140, 146, 160, 167, 178, 180, 185, 188, 195, 208, 215, 221, 226, 243, 249, 269, 277, 295, 303, 310, 326, 336, 374, 394, 402, 403, 406, 413, 438, 441, 447, 460, 487, 500, 525, 535, 562, 576, 594, 689], "ζ = 1": [72, 79, 86, 91, 137, 145, 148, 152, 167, 167, 178, 181, 190, 202, 204, 206, 216, 226, 243, 247, 269, 277, 290, 301, 307, 329, 340, 374, 395, 399, 403, 404, 414, 437, 440, 444, 460, 487, 499, 523, 538, 562, 574, 596, 687]}, "(0, ζ, 0)": {"ζ = 0": [0, 0, 0, 124, 134, 137, 139, 165, 167, 178, 179, 179, 186, 194, 209, 214, 227, 238, 242, 248, 267, 278, 299, 309, 311, 319, 334, 375, 393, 404, 405, 408, 409, 439, 440, 449, 460, 486, 500, 527, 532, 562, 579, 591, 690], "ζ = 1/2": [125, 129, 129, 167, 176, 185, 195, 200, 214, 215, 216, 229, 238, 248, 251, 257, 263, 264, 266, 271, 291, 293, 302, 315, 327, 330, 349, 388, 392, 403, 427, 432, 438, 443, 449, 452, 461, 463, 465, 500, 519, 576, 582, 634, 640], "ζ = 1": [72, 79, 86, 91, 137, 145, 148, 152, 167, 167, 178, 181, 190, 202, 204, 206, 216, 226, 243, 247, 269, 277, 290, 301, 307, 329, 340, 374, 395, 399, 403, 404, 414, 437, 440, 444, 460, 487, 499, 523, 538, 562, 574, 596, 687]}, "(0, 0, ζ)": {"ζ = 0": [0, 0, 0, 124, 134, 137, 139, 165, 167, 178, 179, 179, 186, 194, 209, 214, 227, 238, 242, 248, 267, 278, 299, 309, 311, 319, 334, 375, 393, 404, 405, 408, 409, 439, 440, 449, 460, 486, 500, 527, 532, 562, 579, 591, 690], "ζ = 1/4*": [50, 53, 84, 123, 130, 140, 144, 151, 164, 171, 173, 181, 191, 192, 209, 211, 227, 228, 240, 253, 266, 282, 300, 305, 314, 326, 329, 377, 393, 400, 403, 404, 413, 441, 441, 445, 460, 482, 501, 525, 534, 565, 575, 596, 690], "ζ = 1/2": [93, 95, 101, 104, 119, 146, 158, 159, 162, 165, 172, 182, 183, 191, 194, 208, 210, 233, 234, 260, 279, 280, 296, 309, 312, 316, 336, 379, 392, 395, 401, 404, 415, 439, 443, 444, 459, 478, 502, 525, 535, 568, 572, 600, 689]}}, "density_of_states": {"bin_width_cm-1": 40, "percent_of_modes": [0, 1, 3, 8, 11, 12, 12, 8, 5, 5, 11, 9, 3, 2, 6, 1, 1, 1]}, "mean_frequency_cm-1": 325, "mean_frequency_by_element_cm-1": {"Ga": 183, "Ti": 261, "O": 447}, "debye_temperature_of_the_mean_frequency_K": 623, "widest_gap_cm-1": 23, "branch_groups": [{"branches": 27, "range_cm-1": [0, 352], "kinetic_energy_percent": {"Ti": 68, "Ga": 22}}, {"branches": 14, "range_cm-1": [374, 539], "kinetic_energy_percent": {"O": 85, "Ti": 15}}, {"branches": 4, "range_cm-1": [562, 690], "kinetic_energy_percent": {"O": 89, "Ti": 11}}], "zero_point_energy_meV_per_atom": 60.4, "vibrational_free_energy_meV_per_atom": {"50 K": 60, "100 K": 59, "200 K": 51, "298 K": 35, "600 K": -51, "1000 K": -223}, "vibrational_entropy_J_per_K_mol_atoms": {"50 K": 0.6, "100 K": 3.7, "200 K": 12.0, "298 K": 19.2, "600 K": 34.7, "1000 K": 47.0}, "isochoric_heat_capacity_J_per_K_mol_atoms": {"50 K": 1.9, "100 K": 7.7, "200 K": 16.2, "298 K": 20.0, "600 K": 23.5, "1000 K": 24.4}, "isochoric_specific_heat_at_298_K_J_per_g_K": 0.527, "mean_on_site_force_constant_N_per_m": {"Ga": 152, "Ti": 220, "O": 201}, "rms_displacement_along_one_axis_at_298_K_Å": {"Ga": 0.068, "Ti": 0.063, "O": 0.067}, "rms_displacement_along_one_axis_at_0_K_Å": {"Ga": 0.039, "Ti": 0.04, "O": 0.051}, "rms_displacement_by_axis_at_298_K_Å": {"Ga": {"a": 0.06, "b": 0.078, "c": 0.064}, "Ti": {"a": 0.062, "b": 0.062, "c": 0.066}, "O": {"a": 0.066, "b": 0.068, "c": 0.066}}}, "structure": {"cell": {"a": 17.243, "b": 2.964, "c": 7.213, "beta": 105.86}, "sites": [["Ga", "4i", 0.0619, 0, 0.6874], ["Ti", "2a", 0, 0, 0], ["Ti", "4i", 0.2101, 0, 0.6541], ["Ti", "4i", 0.3385, 0, 0.0394], ["Ti", "4i", 0.4259, 0, 0.6194], ["O", "4i", 0.2343, 0, 0.1475], ["O", "4i", 0.3108, 0, 0.5414], ["O", "4i", 0.4193, 0, 0.8831]], "relaxed_in": "r²SCAN", "starting_structure": "a calculated one from the Open Quantum Materials Database"}, "ground_state": {"method": "r²SCAN", "program": "dft", "energy_above_hull_meV_per_atom": 0, "magnetic_order": "none"}, "notes_on_the_results": {"notes": ["The zone's boundary is listed only where a wave doubles the cell. The softest mode there has 59% of its kinetic energy on Ti, 22% on Ga and 19% on O, and moves the atoms mostly along c.", "It's calculated as a metal, without LO–TO splitting, so if the real crystal has a gap, the top of each band of modes may be too low."]}, "run_times": {"this_property": ["r²SCAN single point, 277 runs: from 18 s (15 atoms, 256 k-points) to 3.6 min (60 atoms, 64 k-points) on 16 vCPUs (AMD EPYC), summing to 6.4 h.", "phonopy, phonon spectrum and thermal properties from given force constants (15 atoms): 3 s on 4 vCPUs (AMD EPYC).", "phonopy, phonon density of states from given force constants (15 atoms): 3 s on 4 vCPUs (AMD EPYC).", "phonopy, phonon dispersion from given force constants (15 atoms): 2 s on 4 vCPUs (AMD EPYC).", "Together these used 103 vCPU-hours."]}}